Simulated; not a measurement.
{"formula": "Sr2TiO4", "space_group": "I4/mmm", "property": "point defect", "of": {"defect": "interstitial O"}, "method": {"name": "r²SCAN supercell at one k-point, searched from several starting structures in PBEsol, relaxed in VASP, given its energies by single points in our DFT code, corrected for its size, and set against HSE06's band edges", "program": "VASP 6.6.1 for the supercells' structures, with our DFT code for their energies, our DFT code for the band edges and the permittivity, our DFT code for the search for higher spins, and pydefect 0.10.1 for the correction", "known_error": "This sort of defect wasn't checked systematically, but donors' levels deeper than 0.1 eV were 0.4 eV from measured ones on average, and anion vacancies' 0.6 eV; formation energies were 0.5 eV off for Schottky and Frenkel pairs, nearly all in halides, and a like calculation of neutral oxygen vacancies was 0.8 eV off. All those tests but the oxygen vacancies' had VASP's energies for the supercells, and not our DFT code's. For those energies the cells weren't relaxed again in our DFT code, which would usually change the energies only slightly. A capture's relaxation and emission peak are more sensitive to that."}, "notes": ["Charges from +2 to −2 were calculated, in a supercell of 63 atoms whose images lie 10.4 Å apart. There, at one mean-value k-point, away from Γ, VASP relaxed 16 defect structures with PBEsol, and then, with r²SCAN, the best at each charge that the defect held. A relaxation stops, often at its first step in the second functional, once it is predicted to gain under 4 meV more in the first or 8 meV in the second, and that gain is counted. One that runs out of steps may have up to 50 meV left. The size correction (after Kumagai and Oba) uses a static permittivity of 19 to 80 by axis.", "The remaining notes are on the crystal's structure and ground state.", "The gap in r²SCAN is typically 20 to 30% too narrow, by our tests."], "caution": "Some of these results are doubtful; see the notes after them.", "structure": {"cell": {"a": 3.889, "c": 12.584}, "sites": [["Sr", "4e", 0, 0, 0.3547], ["Ti", "2a", 0, 0, 0], ["O", "4c", 0, 0.5, 0], ["O", "4e", 0, 0, 0.1579]], "relaxed_in": "r²SCAN", "starting_structure": "a measured one from the Crystallography Open Database"}, "values": {"host_band_gap_eV": 3.52, "stable_charges": [1, 0, -2], "further_charges_may_be_stable": true, "transition_levels": [{"charges": "+1/0", "above_valence_band_eV": 0.98, "below_conduction_band_eV": 2.54}, {"charges": "0/-2", "above_valence_band_eV": 2.44, "below_conduction_band_eV": 1.08}], "formation_energy_with_fermi_level_at_valence_band_top_eV": {"+1": 0.86, "0": 1.84, "-1": 4.56, "-2": 6.72}, "formation_energy_with_fermi_level_in_mid_gap_eV": 1.84, "growth_for_these_energies": {"favours_the_defect": "most", "chemical_potentials_from_elements_at_0_K_eV": {"O": -1.1}, "in_equilibrium_with": ["O₂ gas at 1000 K and 1 bar"]}, "opposite_growth": {"chemical_potentials_from_elements_at_0_K_eV": {"O": -5.69}, "in_equilibrium_with": ["solid SrO from the Materials Project", "solid Ti₃O from the Materials Project"], "adds_to_formation_energy_eV": 4.59}, "unpaired_electrons": {"+1": 1, "0": 0, "-2": 0}, "capture_of_a_carrier": {"charge_before": -2, "captures": "hole", "zero_phonon_line_eV": 2.16, "relaxation_energy_eV": null, "mean_phonon_energy_meV": null, "huang_rhys_factor": null, "classical_barrier_to_nonradiative_capture_eV": null, "emission_peak_if_radiative_eV": null, "emission_width_at_300_K_eV": null}}, "ground_state": {"method": "r²SCAN", "program": "our DFT code", "energy_above_hull_meV_per_atom": 0, "magnetic_order": "none"}, "notes_on_the_results": {"notes": ["Aligned by the mean electrostatic potential, HSE06's valence-band top lies 0.70 eV below r²SCAN's, and its conduction-band bottom 0.41 eV above r²SCAN's, whose gap is 2.41 eV with the supercell's settings. Unless it is said below, a deep level stays put while those edges move, so its depth changes by that edge's shift.", "The formation energies and levels are from single points in our DFT code with r²SCAN, at the same k-point, on the structures that VASP relaxed: the perfect cell's and the defect's at charges of +2, +1, 0, −1 and −2. The elements' energies are our DFT code's too, as the chemical potentials are. The structures, the spins, the orbitals that decide which states count and the relaxation that follows a capture are VASP's. So are r²SCAN's own gap and band edges above, and the energy by which the perfect crystal traps a carrier, which therefore compares only roughly with the energies here.", "The level (0/−2) takes more than one electron at once (negative U), and there the charge −1 lies 0.28 eV higher.", "At a charge of −2, it has 4 Sr at 2.29 Å and 4 O at 2.66 Å. At a charge of 0, it has 1 O at 1.49 Å. At a charge of +1, with one unpaired electron and 66% of the atoms' spin on two O, it has 1 O at 1.37 Å.", "From its element at 0 K, whatever else that would form, it costs 1.10 eV less.", "Where a closed shell's last filled and first empty orbitals lay close in energy and were at least partly localised, our DFT code relaxed it in r²SCAN both without spin and as a triplet. For the charge of +2, where they lay 0.03 eV apart, the triplet was then relaxed in VASP too, and there it lies 0.96 eV lower than the closed shell once the spread carriers have moved with the band edges (0.26 eV lower before), and so takes its place. No state with opposed spins and no net moment was sought.", "At a charge of −2 the defect can capture a hole from the valence-band top, which frees 2.16 eV. The energy that the atoms then give to phonons is uncertain, since before they move the captured carrier may lie partly in a band, so it isn't given, and nor is what follows from it. Any error in HSE06's gap passes into these energies. This capture is at the level (−1/−2), 2.16 eV above the valence-band top and 1.36 eV below the conduction-band bottom. That isn't among the levels above, since the state at a charge of −1 misses being stable by 0.28 eV where it comes nearest. In that state, with one unpaired electron and 89% of the atoms' spin on two O, it has 4 O at 2.24 to 2.70 Å and 4 Sr at 2.33 to 2.51 Å. The hole is taken from its band's edge, though by this method it first traps itself in this crystal, by 0.52 eV, which would lower the zero-phonon line by as much.", "These further numbers aren't settled. A state at a charge of +2 isn't counted, since a carrier is too loosely held for this method to be trusted on its energy. If it is counted, then by r²SCAN's own states, at +2, +1, 0, −1 and −2, (+2/+1) lies 0.07 eV above the valence-band top. A carrier in a wide orbital is counted from its band edge there, and moves with it from r²SCAN to HSE06. The energy of so spread a hole depends on the cell. At its one k-point, the perfect crystal's highest filled level lies 0.11 eV below the valence-band top.", "O₂ is taken as no richer than at 1000 K and 1 bar, and all else is at 0 K. With the Fermi level less than 0.16 eV below the conduction-band bottom its energy is below zero, so it would form until it had pushed the Fermi level back.", "Each charge's spin was chosen in PBEsol, unless a triplet was run as above, and at a k-point that splits degenerate levels, so a higher one may be the true one. Only its likeliest places were calculated, so a lower one may have been missed. Only the nearest neighbours are listed, so longer bonds may be left out. In such a compound of Ti, HSE06's gap may be too wide as well as too narrow, and the levels' depths err with it. The edges' error also passes into the formation energies of charged states, and of those with a shallow or localised carrier.", "The remaining notes are on the crystal's structure and ground state.", "Learned potentials relaxed some other structures of this formula and put them higher, and DFT didn't calculate them, so one may still be lower."]}, "run_times": {"this_property": ["Our DFT code, r²SCAN single point, 7 runs: from 4 s (7 atoms, 100 k-points) to 2.2 min (64 atoms, 1 k-point, spin-polarised, charged cell) on 4 vCPUs (Intel Xeon), summing to 7.5 min.", "Our DFT code, HSE06 single point with band energies (7 atoms, 147 k-points, bands at 4 k-points): 29 s on 16 vCPUs (AMD EPYC).", "Our DFT code, r²SCAN single point with band energies (7 atoms, 243 k-points, bands at 4 k-points): 5 s on 4 vCPUs (AMD EPYC).", "Our DFT code, r²SCAN DFPT Γ-point phonons, permittivity and Born charges with their ground state (7 atoms, 147 k-points, further k-points of its own for the field's response): 22 s on 4 vCPUs (Intel Xeon 6975P-C).", "pydefect, finite-size charge corrections, 19 runs: 2 to 4 s each on 4 vCPUs (AMD EPYC), summing to 47 s.", "Our DFT code, r²SCAN relaxation of a supercell's atoms, to compare its spins, 2 runs (64 atoms, 1 k-point): 80 s (3 steps) and 2.8 min (spin-polarised, 4 steps) on 4 vCPUs (Intel Xeon).", "Its runs, timed or not, include those on the perfect crystal, and any on an element, but not those behind its hull of competing phases."]}}